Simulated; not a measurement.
{"reaction": "AlCl2(NCO) → AlCl2 + NCO", "what": "Loss of NCO from dichloro(isocyanato)aluminium as a radical, in the gas", "ligands": {"NCO": "isocyanato"}, "about": "Each species is calculated as one uncharged molecule in vacuum, in its lowest form found, whatever its form in a real solid, liquid or vapour. Molecules are chosen to fill series, and some have never been made.", "series": ["Loss of NCO from MCl2(NCO) as a radical, in the gas", "Loss of X from AlCl2X as a radical, in the gas", "Loss of NCO from Al(NCO)Z2 as a radical, in the gas"], "method": {"program": "The DFT code, in Gaussian basis sets, with all electrons and scalar relativity (X2C).", "structures": "Shapes, conformers and spins were searched with the learned potential OrbMol-v2. The lowest few of each spin were then relaxed in PBE0-D3(BJ), which also gave the harmonic vibrations. That used x2c-TZVPPall on C and H, and the energies' basis on other atoms.", "energies": "Single points on those structures, each with a search for lower electronic states, in x2c-TZVPPall (quadruple zeta from K on) with added diffuse functions, and with no counterpoise correction. Open shells are unrestricted, and so is a singlet where that lowers it. Each species has the spin that is lowest in ωB97M-V, which is the main method. ωB97M(2) is a double hybrid.", "CCSD(T)": "On restricted Hartree–Fock orbitals, in x2c-TZVPPall, plus MP2's change on going to x2c-QZVPPall with added diffuse functions. Hf to Hg instead have cc-pwCVTZ-PP and cc-pwCVQZ-PP, with core potentials. The valence is correlated, with any shells just under it, and the rest is frozen. It isn't extrapolated to a complete basis.", "thermal_terms": "An ideal gas at 1 bar, of rigid rotors with PBE0-D3(BJ)'s unscaled harmonic vibrations. The entropy of modes under about 100 cm⁻¹ is damped by Grimme's formula. Only one conformer counts, so entropies and free energies of floppy molecules are rough. All the methods share these terms, and the spin–orbit shift.", "charges_and_bond_orders": "Intrinsic charges and spin populations come from the DFT code's own form of intrinsic atomic orbitals, and bond orders are Wiberg–Mayer indices in similar orbitals.", "spin_orbit_coupling": "Only degenerate radicals' first-order lowering is counted, from their PBE0 orbitals, or for a free atom from the DFT code's built-in PBE atom."}, "check_against_measurements": "This reaction counts as unchecked, as the check had too few cases like it. On 36 measured main-group bond enthalpies (nearly all to H, halogens or alkyls, and none of them to Ga or In), ωB97M-V is off by a mean of 10 kJ/mol (3.1%), and passes the marks that were set beforehand.", "check_of_the_search": "Of 139 random reactions that were searched again, with 2.5 times the effort and other random starts, 0 of 263 species and 2 of 32 saddles came out over 4 kJ/mol lower. The largest fall in a barrier was 41 kJ/mol (13%). The reaction enthalpies moved by a mean of 0.1 kJ/mol (0.04%). That leaves out 1 whose repeat hadn't ended.", "products_less_reactants": {"enthalpy_at_298_K_kJ_per_mol": {"ωB97M-V": 505.0, "PBE0-D3(BJ)": 487.3, "r²SCAN-D4": 483.6, "ωB97M(2)": 503.8, "CCSD(T)": 502.0}, "agreement": "The 5 values agree on its sign. They span 21 kJ/mol, or 4% of ωB97M-V's.", "its_parts_kJ_per_mol": {"ωB97M-V electronic energy": 515.4, "spin–orbit shift": -0.5, "PBE0-D3(BJ) zero-point energy": -11.5, "heating to 298 K": 1.6}, "PBE0-D3(BJ)_entropy_at_298_K_J_per_mol_K": 162, "ωB97M-V_Gibbs_energy_at_1_bar_kJ_per_mol": {"298 K": 457, "500 K": 422, "700 K": 388}, "D3(BJ)_dispersion's_part_of_PBE0's_value_kJ_per_mol": 5.3}, "the_broken_bond_in_PBE0-D3(BJ)": {"ligand": "NCO", "distances_Å": {"Al–N": 1.741}, "bond_order": 0.75, "relaxed_force_constant_N_per_m": 417, "ligand's_intrinsic_charge_e": -0.48, "ligand's_Bader_charge_e": -0.84, "electronic_energy_to_part_the_unrelaxed_fragments_kJ_per_mol": 501, "their_relaxation_afterwards_kJ_per_mol": {"the rest": -2, "the ligand": -3}}, "ceilings_on_the_rate": {"method": "A rough ceiling, as no path was searched: the equilibrium constant, times the rate at which the two products would rejoin if every collision of hard spheres 5 Å across did so, and at most kT/h. A barrier to rejoining, a change of spin or the need to line up makes the real rate lower, perhaps by powers of ten. It's the forward rate alone, in the high-pressure limit, so a small molecule at a reactor's pressure can be far slower, and a surface far faster. The rates aren't checked against measurements, and an error of 10 kJ/mol changes one 8-fold at 300 °C. The methods share their entropies, whose error can be tenfold too, and isn't in the spread.", "200 °C": {"log10_of_the_rate_per_s": {"ωB97M-V": -37.3, "PBE0-D3(BJ)": -35.3, "r²SCAN-D4": -34.9, "ωB97M(2)": -37.1, "CCSD(T)": -36.9}, "spread_across_methods_in_powers_of_ten": 2.4, "in_ωB97M-V": {"set_by": "the products' parting", "ΔH_kJ_per_mol": 504, "log10_of_the_prefactor_of_exp(−ΔH/RT)_per_s": 18.4}}, "300 °C": {"log10_of_the_rate_per_s": {"ωB97M-V": -27.5, "PBE0-D3(BJ)": -25.9, "r²SCAN-D4": -25.6, "ωB97M(2)": -27.4, "CCSD(T)": -27.3}, "spread_across_methods_in_powers_of_ten": 1.9, "in_ωB97M-V": {"set_by": "the products' parting", "ΔH_kJ_per_mol": 503, "log10_of_the_prefactor_of_exp(−ΔH/RT)_per_s": 18.3}}, "400 °C": {"log10_of_the_rate_per_s": {"ωB97M-V": -20.7, "PBE0-D3(BJ)": -19.3, "r²SCAN-D4": -19.0, "ωB97M(2)": -20.6, "CCSD(T)": -20.5}, "spread_across_methods_in_powers_of_ten": 1.7, "in_ωB97M-V": {"set_by": "the products' parting", "ΔH_kJ_per_mol": 502, "log10_of_the_prefactor_of_exp(−ΔH/RT)_per_s": 18.3}}}, "species": [{"species": "AlCl2(NCO)", "name": "dichloro(isocyanato)aluminium", "formula": "CAlCl2NO", "spin": "singlet", "starts_relaxed": {"by the learned potential": 24, "by DFT, until clearly higher": 3}, "in_PBE0-D3(BJ)": {"bonds_to_the_centre": [{"ligand": "Cl", "count": 2, "distances_Å": {"Al–Cl": 2.067}, "bond_order": 0.98, "relaxed_force_constant_N_per_m": 284, "ligand's_intrinsic_charge_e": -0.35}, {"ligand": "NCO", "count": 1, "distances_Å": {"Al–N": 1.741}, "bond_order": 0.75, "relaxed_force_constant_N_per_m": 417, "ligand's_intrinsic_charge_e": -0.48}], "angles_degrees": {"Cl–Al–Cl": [120], "Cl–Al–N": [120]}, "centre's_charge_e": {"intrinsic": 1.18, "Bader": 2.45}, "dipole_moment_D": 0.81, "highest_filled_level_eV": -9.08, "orbital_gap_eV": 7.75, "zero_point_energy_kJ_per_mol": 45.2, "entropy_at_298_K_J_per_mol_K": 360, "strongest_harmonic_infrared_bands_[cm⁻¹,km/mol]": [[227, 41], [629, 202], [662, 228], [1519, 57], [2406, 1744]], "atoms_Å": "Al 0.000 0.000 0.000; Cl -0.622 1.951 -0.283; Cl 1.812 -0.637 -0.762; O -2.371 -2.611 2.090; C -1.699 -1.872 1.496; N -1.007 -1.111 0.885"}}, {"species": "AlCl2", "name": "aluminium dichloride", "formula": "AlCl2", "spin": "doublet", "⟨S²⟩_in_ωB97M-V": 0.751, "starts_relaxed": {"by the learned potential": 8, "by DFT, until clearly higher": 3}, "in_PBE0-D3(BJ)": {"bonds_to_the_centre": [{"ligand": "Cl", "count": 2, "distances_Å": {"Al–Cl": 2.101}, "bond_order": 1.0, "relaxed_force_constant_N_per_m": 241, "ligand's_intrinsic_charge_e": -0.36}], "angles_degrees": {"Cl–Al–Cl": [119]}, "centre's_charge_e": {"intrinsic": 0.72, "Bader": 1.63}, "centre's_intrinsic_spin_population": 0.83, "dipole_moment_D": 1.49, "highest_filled_level_eV": -6.72, "orbital_gap_eV": 3.38, "zero_point_energy_kJ_per_mol": 7.0, "entropy_at_298_K_J_per_mol_K": 290, "strongest_harmonic_infrared_bands_[cm⁻¹,km/mol]": [[144, 7], [456, 46], [571, 169]], "atoms_Å": "Al 0.000 0.000 0.000; Cl 0.997 0.455 -1.792; Cl 0.917 -1.303 1.369"}}, {"species": "NCO", "name": "the neutral radical of the isocyanato ligand", "formula": "CNO", "smiles": "[N]=C=O", "spin": "doublet", "⟨S²⟩_in_ωB97M-V": 0.764}], "run_times": ["search over shapes, conformers and spins, with the learned potential OrbMol-v2, 3 runs (3 to 6 atoms): 9 to 24 s each on 4 vCPUs (AMD EPYC).", "PBE0-D3(BJ) relaxations and vibrations, in the DFT code, 3 runs (3 to 6 atoms): 31 to 195 s each on 4 vCPUs (AMD EPYC, Intel Xeon).", "single points in four functionals, with PBE0's charges and bond orders, in the DFT code, 3 runs (3 to 6 atoms): 10 to 59 s each on 4 vCPUs (AMD EPYC).", "CCSD(T) in a triple-zeta basis, and MP2 in a quadruple-zeta one, in the DFT code (6 atoms): 30 s on 8 vCPUs (AMD EPYC).", "CCSD(T) in a triple-zeta basis, and MP2 in a quadruple-zeta one, in the DFT code, 2 runs (3 atoms): 8 to 20 s each on 4 vCPUs (AMD EPYC).", "PBE0-D3(BJ) single points of the two unrelaxed fragments, in the DFT code (3 atoms): 12 s on 4 vCPUs (AMD EPYC)."]}